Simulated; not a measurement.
{"material": "amorphous In₀.₈La₀.₂O₁.₅ on monolayer MoTe₂", "family": "amorphous insulators on monolayer channels", "design": {"channel": "MoTe2", "host": "In", "guest": "La", "share": 0.2, "nitrogen": 0}, "what": "one cell of amorphous In₀.₈La₀.₂O₁.₅", "formula": "In35La9O66", "method": "Quenched from the melt with the learned potential PET-MAD, which also gave the vibrations, and relaxed with its cell in r²SCAN (our DFT code). The gap with vibrations is from one snapshot, so its difference from the gap at rest is noisy. A gap is at Γ. It passes over one filled level for every 20 anions, and up to as many empty ones that are spread over fewer than ten atoms. The optical permittivity is from r²SCAN in VASP.", "check_against_measurements": {"summary": "This method failed its check, against 20 barriers for holes by photoemission on MoS₂ and WS₂ of one or more layers. A change of insulator was 1.31 eV off (root mean square), where 0.5 was allowed and predicting no change gives 1.28. The values were 1.0 eV off, and the worst, one each of TiO₂ and ZnO, 2.5 eV. Three changes of channel on silica were 0.95 eV off, against 0.57. Six conduction edges by internal photoemission were from 0.4 eV too low to 1.4 eV too high. These figures are from before hydrogen was tethered to the anions in the melt. The channel's gap, which the barrier for electrons subtracts, is unchecked, as are the density, the permittivity and the bonds.", "properties": {}}, "caveats": ["By our own rule, a cell is partly crystallised if its cations' strongest Bragg peak is over half a perfect crystal's. Glassy ones have 0.15 to 0.4 of it, and some lie between.", "The hybrid's gaps of these glasses can miss those of real films by about 2 eV either way. Silica's is 9.9 eV against a measured 8.9 (Afanas'ev and Stesmans, 2000)."], "quench_ps": 13.8, "partly_crystallised": false, "density_g_cm3": 6.382, "optical_permittivity_zz": 4.241, "gap_ev": {"r2scan": 1.868, "hse06": 2.795, "dielectric_dependent_pbe0": 3.394, "dielectric_dependent_pbe0_with_vibrations": 3.22}, "cations": {"In": {"anions_around": 5.2, "median_bond_angstrom": 2.15}, "La": {"anions_around": 6.889, "median_bond_angstrom": 2.492}}, "largest_force_left_ev_angstrom": 0.027, "structure_from_learned_potential": {"lattice_angstrom": [[11.804, 0.0, 0.0], [0.0, 11.804, 0.0], [0.0, 0.0, 11.804]], "sites_fractional": [["In", 0.1696, 0.7896, 0.6729], ["O", 0.2342, 0.5418, 0.1838], ["O", 0.2176, 0.4361, 0.4662], ["In", 0.7122, 0.0506, 0.1427], ["In", 0.6641, 0.6021, 0.8848], ["La", 0.6314, 0.5776, 0.2821], ["O", 0.0251, 0.287, 0.0532], ["In", 0.6247, 0.8508, 0.9849], ["In", 0.0323, 0.0964, 0.0612], ["O", 0.7439, 0.7749, 0.867], ["In", 0.3072, 0.3059, 0.5669], ["O", 0.2834, 0.6925, 0.3886], ["La", 0.553, 0.1942, 0.6446], ["In", 0.916, 0.8616, 0.5443], ["In", 0.8183, 0.1423, 0.5928], ["In", 0.5225, 0.0998, 0.9615], ["O", 0.7152, 0.0692, 0.7163], ["La", 0.1284, 0.8286, 0.319], ["In", 0.6494, 0.9193, 0.4205], ["O", 0.0977, 0.1657, 0.8229], ["O", 0.6704, 0.5979, 0.7032], ["O", 0.222, 0.1339, 0.0626], ["O", 0.1441, 0.6178, 0.6395], ["In", 0.7844, 0.1566, 0.8672], ["O", 0.5315, 0.9, 0.7991], ["O", 0.402, 0.5987, 0.7428], ["In", 0.241, 0.2342, 0.8945], ["O", 0.8115, 0.3027, 0.9978], ["O", 0.6092, 0.2289, 0.8633], ["O", 0.7301, 0.8483, 0.572], ["O", 0.5682, 0.0387, 0.5213], ["O", 0.9102, 0.8903, 0.7249], ["O", 0.8991, 0.6773, 0.5745], ["La", 0.9155, 0.6661, 0.7786], ["In", 0.408, 0.0531, 0.4446], ["In", 0.239, 0.1172, 0.2466], ["O", 0.5335, 0.6406, 0.4994], ["O", 0.088, 0.7379, 0.8261], ["O", 0.5813, 0.4858, 0.9993], ["O", 0.9146, 0.8858, 0.3609], ["In", 0.9819, 0.5863, 0.1998], ["O", 0.4617, 0.4481, 0.2767], ["O", 0.0429, 0.6493, 0.354], ["O", 0.7277, 0.3558, 0.258], ["La", 0.1372, 0.7471, 0.015], ["In", 0.0423, 0.5771, 0.5072], ["O", 0.0737, 0.0436, 0.2366], ["O", 0.7156, 0.5114, 0.4524], ["La", 0.5388, 0.2616, 0.303], ["O", 0.5347, 0.7015, 0.9559], ["In", 0.1387, 0.0399, 0.5435], ["O", 0.7043, 0.8721, 0.1432], ["O", 0.9701, 0.4139, 0.5088], ["In", 0.5211, 0.5297, 0.6371], ["O", 0.4711, 0.8826, 0.3813], ["O", 0.0004, 0.4171, 0.2473], ["In", 0.0301, 0.9918, 0.8208], ["O", 0.3, 0.8699, 0.868], ["O", 0.6824, 0.024, 0.9637], ["O", 0.7228, 0.0483, 0.3218], ["O", 0.9987, 0.767, 0.1615], ["O", 0.0228, 0.4663, 0.7982], ["O", 0.2954, 0.6482, 0.9469], ["In", 0.2858, 0.9764, 0.0085], ["O", 0.2057, 0.2893, 0.2629], ["O", 0.2398, 0.0054, 0.4033], ["O", 0.4722, 0.9457, 0.0537], ["O", 0.8077, 0.6155, 0.1998], ["O", 0.7071, 0.2517, 0.5156], ["In", 0.9415, 0.4219, 0.9477], ["In", 0.4049, 0.7564, 0.4903], ["In", 0.7094, 0.8967, 0.7419], ["In", 0.0845, 0.3264, 0.388], ["O", 0.1463, 0.2165, 0.5245], ["O", 0.5874, 0.1917, 0.1075], ["In", 0.4327, 0.8583, 0.2082], ["In", 0.3578, 0.9804, 0.7396], ["O", 0.4266, 0.2372, 0.4544], ["In", 0.3079, 0.5223, 0.3408], ["O", 0.0475, 0.5367, 0.0385], ["In", 0.6416, 0.3307, 0.0076], ["O", 0.8248, 0.5468, 0.9059], ["O", 0.3689, 0.1054, 0.8793], ["O", 0.4148, 0.0915, 0.2644], ["In", 0.9142, 0.0626, 0.3296], ["La", 0.2221, 0.5247, 0.8072], ["O", 0.2677, 0.387, 0.9775], ["In", 0.8098, 0.369, 0.4275], ["O", 0.7031, 0.7564, 0.3676], ["O", 0.8639, 0.2418, 0.7312], ["La", 0.407, 0.5583, 0.0741], ["O", 0.1655, 0.9704, 0.704], ["O", 0.9126, 0.0606, 0.9312], ["O", 0.2635, 0.866, 0.1542], ["O", 0.2421, 0.3371, 0.7324], ["In", 0.8299, 0.7875, 0.2358], ["O", 0.3457, 0.8216, 0.6416], ["O", 0.3595, 0.105, 0.6196], ["O", 0.9236, 0.2377, 0.3618], ["In", 0.1552, 0.3934, 0.121], ["In", 0.7215, 0.6668, 0.5336], ["In", 0.881, 0.2979, 0.18], ["O", 0.4859, 0.6929, 0.1995], ["O", 0.9482, 0.0505, 0.5221], ["O", 0.8727, 0.1198, 0.1583], ["La", 0.042, 0.3039, 0.6868], ["O", 0.4679, 0.3699, 0.6326], ["O", 0.1054, 0.9472, 0.9788], ["O", 0.0934, 0.8535, 0.522], ["In", 0.4191, 0.7481, 0.8293]]}, "structure_after_r2scan": {"lattice_angstrom": [[11.762, 0.053, -0.01], [0.053, 11.852, 0.242], [-0.01, 0.242, 11.809]], "sites_fractional": [["In", 0.1678, 0.7908, 0.6729], ["O", 0.234, 0.5442, 0.1838], ["O", 0.2163, 0.4369, 0.4647], ["In", 0.7123, 0.0503, 0.1403], ["In", 0.6621, 0.6078, 0.8862], ["La", 0.6335, 0.577, 0.2879], ["O", 0.0262, 0.2888, 0.0567], ["In", 0.6211, 0.8545, 0.9839], ["In", 0.0317, 0.0987, 0.0558], ["O", 0.7426, 0.7764, 0.869], ["In", 0.3068, 0.3046, 0.5681], ["O", 0.286, 0.6946, 0.3887], ["La", 0.554, 0.1936, 0.6399], ["In", 0.9158, 0.8591, 0.5427], ["In", 0.8181, 0.137, 0.5876], ["In", 0.5196, 0.1069, 0.9651], ["O", 0.714, 0.0676, 0.7148], ["La", 0.1275, 0.8282, 0.3173], ["In", 0.6475, 0.9179, 0.4189], ["O", 0.096, 0.1654, 0.8331], ["O", 0.6721, 0.5986, 0.7059], ["O", 0.223, 0.133, 0.0622], ["O", 0.1496, 0.6193, 0.6383], ["In", 0.7823, 0.154, 0.8632], ["O", 0.5299, 0.8977, 0.7977], ["O", 0.4086, 0.5959, 0.7483], ["In", 0.2413, 0.2358, 0.8977], ["O", 0.8134, 0.3004, 0.992], ["O", 0.6093, 0.2316, 0.858], ["O", 0.7305, 0.846, 0.5717], ["O", 0.5691, 0.0371, 0.5177], ["O", 0.9119, 0.8894, 0.7231], ["O", 0.9021, 0.6754, 0.5761], ["La", 0.9147, 0.6675, 0.7813], ["In", 0.4075, 0.055, 0.4447], ["In", 0.2382, 0.1192, 0.245], ["O", 0.5333, 0.6399, 0.5032], ["O", 0.0893, 0.7344, 0.8263], ["O", 0.5772, 0.4847, 0.9919], ["O", 0.915, 0.8837, 0.3582], ["In", 0.9811, 0.5876, 0.1993], ["O", 0.4629, 0.4497, 0.2769], ["O", 0.0433, 0.6473, 0.3533], ["O", 0.7296, 0.3608, 0.2583], ["La", 0.1404, 0.7464, 0.0149], ["In", 0.0466, 0.5747, 0.5093], ["O", 0.0742, 0.0422, 0.2337], ["O", 0.7179, 0.5098, 0.4597], ["La", 0.541, 0.2611, 0.3023], ["O", 0.5337, 0.7043, 0.9608], ["In", 0.134, 0.0402, 0.5397], ["O", 0.7015, 0.8729, 0.1427], ["O", 0.9711, 0.4129, 0.5079], ["In", 0.525, 0.5258, 0.6426], ["O", 0.4687, 0.8823, 0.3821], ["O", 0.9984, 0.4181, 0.2465], ["In", 0.0289, 0.9913, 0.8212], ["O", 0.3009, 0.8696, 0.8734], ["O", 0.6779, 0.027, 0.9633], ["O", 0.723, 0.047, 0.3188], ["O", 0.9995, 0.7671, 0.1594], ["O", 0.0226, 0.4648, 0.7974], ["O", 0.2964, 0.6456, 0.9451], ["In", 0.2865, 0.9764, 0.0103], ["O", 0.2028, 0.289, 0.2636], ["O", 0.24, 0.01, 0.404], ["O", 0.471, 0.9488, 0.0582], ["O", 0.8065, 0.619, 0.2003], ["O", 0.7063, 0.2501, 0.5102], ["In", 0.9425, 0.4231, 0.9498], ["In", 0.403, 0.7554, 0.4959], ["In", 0.7063, 0.8956, 0.7379], ["In", 0.0843, 0.3271, 0.389], ["O", 0.144, 0.217, 0.5297], ["O", 0.5888, 0.1959, 0.1051], ["In", 0.4336, 0.8513, 0.2111], ["In", 0.3549, 0.9812, 0.7424], ["O", 0.4268, 0.2397, 0.4546], ["In", 0.3104, 0.527, 0.3414], ["O", 0.0465, 0.5396, 0.0369], ["In", 0.6444, 0.3325, 0.9975], ["O", 0.8226, 0.5469, 0.9091], ["O", 0.3683, 0.1064, 0.8785], ["O", 0.4154, 0.1013, 0.2655], ["In", 0.9146, 0.0617, 0.326], ["La", 0.2245, 0.5237, 0.8081], ["O", 0.2673, 0.3866, 0.9793], ["In", 0.8119, 0.3694, 0.4261], ["O", 0.7031, 0.7561, 0.3693], ["O", 0.8672, 0.2321, 0.7229], ["La", 0.4096, 0.5559, 0.0757], ["O", 0.1637, 0.9719, 0.7032], ["O", 0.9097, 0.0554, 0.9314], ["O", 0.2641, 0.8614, 0.1564], ["O", 0.2419, 0.3372, 0.7336], ["In", 0.8299, 0.7885, 0.2364], ["O", 0.3453, 0.8211, 0.646], ["O", 0.3628, 0.1062, 0.6204], ["O", 0.9242, 0.2362, 0.3608], ["In", 0.1545, 0.3976, 0.1221], ["In", 0.7231, 0.6651, 0.5354], ["In", 0.8806, 0.298, 0.1803], ["O", 0.4838, 0.6871, 0.2017], ["O", 0.9453, 0.0453, 0.516], ["O", 0.8716, 0.122, 0.1553], ["La", 0.041, 0.3052, 0.6899], ["O", 0.467, 0.3693, 0.6321], ["O", 0.1069, 0.9471, 0.9798], ["O", 0.0945, 0.8553, 0.5203], ["In", 0.4179, 0.7465, 0.8288]]}, "run_times": ["r²SCAN and HSE06 on the channel in our DFT code, 2 runs (3 to 12 atoms): 17 to 235 s each on 16 vCPUs (AMD EPYC, Intel Xeon).", "melt, quench and vibrations of the glass with PET-MAD, 6 runs (110 atoms): 834 to 1,153 s each on 4 vCPUs (Intel Xeon).", "r²SCAN relaxation of the glass in our DFT code, 6 runs (110 atoms): 163 to 472 s each on 16 vCPUs (AMD EPYC, Intel Xeon).", "levels of the glass in our DFT code, once with HSE06 and twice with dielectric-dependent PBE0, 6 runs (110 atoms): 335 to 518 s each on 16 vCPUs (AMD EPYC).", "melt and quench of the film with PET-MAD, 16 runs (162 atoms): 1,438 to 3,337 s each on 4 vCPUs (AMD EPYC, Intel Xeon).", "relaxation of the sheet on the film with PET-MAD and D3, 16 runs (198 atoms): 345 to 1,039 s each on 4 vCPUs (AMD EPYC, Intel Xeon).", "r²SCAN+rVV10 relaxation of the stack in our DFT code, 16 runs (198 atoms): 108 to 291 s each on 16 vCPUs (AMD EPYC, Intel Xeon)."]}